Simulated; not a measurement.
{"material": "amorphous SiO₂/largely crystalline HfO₂ with an oxide layer of Nd", "family": "dipole layers between amorphous silica and largely crystalline hafnia", "design": {"dopant": "Nd", "codopant": null, "share": 50}, "added_cations_1e14_per_cm2": {"Nd": 7.26}, "method": "Learned potentials made this structure. NEP89 quenched the two films, and PET-MAD relaxed them, and then, with every mass set to 25 u, melted the middle of the stack at 5000 K, held it at 3200 K for 4.5 ps, cooled it to 1400 K in 9 ps and then to 100 K, and relaxed it. r²SCAN in our DFT code at 500 eV (PAW, Γ point, dipole correction) then relaxed it for up to 12 steps, towards 0.12 eV/Å. Atoms tagged 0 stayed where the potentials put them, and those tagged 2 moved as one body. The undoped stacks' and crystalline oxides' values were calculated beforehand in our DFT code, with the same PAW files. A threshold shift is the vacuum step of a blank, which is the same stack with a layer of HfO₂, less this stack's. The learned potential is poor for open 4f shells, so it melted La in place of Nd, and only the DFT relaxation tells the two apart. There Nd is trivalent, with its 4f electrons held in the core, so their levels are left out of the gap.", "check_against_measurements": "This method missed its check: for six elements, differences between mean shifts were 0.32 V off, where 0.25 was allowed and predicting no change gives 0.44. That supports a large change's direction, and not its size. The other quantities are unchecked. No measured shift was compared for Nd.", "limits": "There is no silicon channel, gate metal or fixed charge, and the layer was put at the interface by hand. The potentials have no explicit long-range electrostatics. PET-MAD's energies favour large dipoles more than r²SCAN's do, so it probably exaggerates differences between layers. The slab's free faces can set its gap. The melt's height is fixed by an assumed volume for each oxide, which the added thickness mostly repeats.", "note": "This is one small glass. Its step scatters from glass to glass by 0.6 to 1.2 V, depending on the layer, so only the mean of many is a prediction. A state's shares are as our DFT code divides it among the atoms, and another division would give other shares.", "caution": "Some of these results are doubtful; see the notes after them.", "zero_of_the_shifts": "The blank only adds HfO₂ to HfO₂, which should shift nothing, yet its vacuum step lies 0.26 ± 0.05 V from that of the stack with no layer, for an unknown cause. So the zero of these shifts is unsure by about that much, and those from the blank were mostly more negative than the measured ones.", "threshold_shift_of_all_cells_V": {"mean": -0.508, "standard_error": 0.069, "cells": 127, "mean_from_the_stack_with_no_layer": -0.242}, "r2SCAN": {"vacuum_step_hafnia_less_silica_eV": -1.043, "slab_gap_eV": 4.034, "highest_filled_state_shares": {"O": 0.95, "Si": 0.0, "Hf": 0.02, "Nd": 0.03}, "lowest_empty_state_shares": {"O": 0.39, "Si": 0.0, "Hf": 0.61, "Nd": 0.0}, "threshold_shift_V": -0.786, "largest_force_left_eV_per_angstrom": 0.082, "dopants": {"Nd": {"effective_coordination_number": 4.86, "oxygen_bond_angstrom": 2.361, "share_of_its_oxygens_on_Si": 0.41, "share_of_its_oxygens_on_Hf": 0.52}}, "Si_O_Si_bridges": 43, "oxygens_on_one_Si": 10, "O_O_bonds": 0}, "structure_from_the_learned_potentials": {"cell_angstrom": [10.5, 10.5, 29.0], "elements": "O O Si O O Si O O O O Si Si O Si O O Si Si Si O Si O O O Si Si O O O O Si Si O O O O Si O O O O O Si O Si Si O Si O O O O Si O O O O O O O O Si O Si Si Si O O Si O O O O O Hf O O O O O O Hf Hf Hf Hf O Hf Hf O O O O O O O Hf O Hf O O O O O O Hf O Hf Hf O O Hf O Hf O O O O O Hf Hf Hf O O Hf O O O Hf O O O Hf Hf O O Hf O O O O Hf Hf O O O O Nd O O Nd Nd O Nd O O O Nd O Nd O O Nd Nd O", "tags": "10011100110111100111001010010100011010000001010000110001011001111111010121122121211112211111222221211221122211222122111111112222111221221211222211111111111111111111", "positions_angstrom": [[10.141, 2.559, 13.561], [4.109, 6.675, 7.163], [1.584, 4.051, 7.686], [8.723, 8.171, 11.599], [10.11, 4.305, 11.6], [2.49, 3.414, 10.476], [2.352, 7.379, 5.41], [8.678, 5.124, 7.304], [3.462, 2.287, 9.843], [8.928, 3.242, 9.377], [1.629, 8.667, 6.131], [0.558, 3.407, 12.574], [10.358, 2.382, 16.255], [1.503, 9.116, 9.233], [6.442, 9.385, 12.212], [1.655, 8.47, 7.757], [7.398, 9.168, 8.219], [2.091, 8.156, 11.953], [9.909, 9.291, 11.284], [7.766, 3.178, 11.712], [3.836, 0.393, 5.988], [2.869, 3.189, 7.218], [1.818, 6.611, 12.336], [0.127, 3.354, 7.522], [2.684, 5.327, 12.8], [7.943, 5.652, 5.94], [7.91, 9.407, 5.12], [10.466, 9.149, 9.754], [6.96, 10.434, 7.299], [2.32, 8.247, 10.336], [5.672, 6.67, 7.583], [6.789, 10.482, 5.678], [5.194, 10.15, 5.438], [2.068, 0.142, 9.252], [6.312, 7.201, 10.728], [5.534, 3.272, 6.345], [10.439, 1.544, 14.87], [0.074, 8.82, 5.643], [6.182, 8.06, 8.279], [6.534, 6.389, 6.252], [7.602, 4.289, 5.067], [2.514, 9.981, 5.736], [3.943, 3.288, 5.989], [3.283, 8.821, 12.782], [9.007, 8.393, 5.845], [7.194, 8.532, 11.079], [3.984, 0.674, 7.594], [2.973, 6.073, 6.157], [8.116, 2.613, 6.97], [3.692, 1.853, 5.234], [4.572, 0.031, 10.153], [1.742, 4.221, 9.302], [9.042, 3.619, 7.818], [3.614, 4.779, 5.335], [7.008, 1.477, 5.034], [5.737, 4.682, 11.156], [8.846, 6.849, 5.292], [3.163, 4.514, 11.46], [1.523, 2.567, 11.532], [8.65, 8.45, 7.444], [5.913, 5.393, 8.551], [3.585, 0.766, 9.151], [9.35, 0.242, 11.612], [8.761, 4.044, 10.757], [6.46, 5.688, 10.132], [6.296, 3.745, 12.378], [1.545, 4.327, 13.492], [8.061, 5.422, 10.291], [7.038, 2.917, 5.804], [7.552, 9.485, 9.779], [1.665, 5.462, 6.908], [6.691, 4.462, 13.749], [0.465, 5.949, 23.96], [3.976, 4.404, 18.396], [2.546, 4.224, 19.788], [8.105, 7.69, 21.951], [5.385, 0.695, 22.146], [9.196, 4.089, 18.203], [8.15, 2.438, 23.905], [1.323, 0.703, 18.105], [0.46, 2.449, 23.965], [5.097, 9.291, 18.458], [2.644, 7.621, 19.904], [10.481, 5.795, 17.852], [5.353, 6.042, 18.609], [0.458, 9.452, 23.966], [6.857, 4.19, 23.532], [8.172, 7.475, 19.86], [9.053, 9.467, 20.23], [9.195, 0.807, 18.311], [6.56, 7.825, 18.607], [6.501, 4.336, 18.241], [8.105, 4.188, 21.947], [8.15, 9.435, 23.911], [5.384, 4.195, 22.142], [1.607, 7.7, 23.537], [0.135, 0.697, 22.149], [2.662, 0.772, 19.768], [2.855, 7.706, 21.95], [1.472, 6.059, 19.536], [6.711, 10.409, 18.769], [8.105, 0.687, 21.953], [5.384, 7.698, 22.144], [6.692, 2.442, 19.832], [5.201, 2.624, 18.211], [0.133, 7.7, 22.15], [4.269, 2.446, 22.432], [6.856, 7.69, 23.535], [4.087, 0.705, 18.294], [7.596, 8.597, 14.961], [1.605, 0.7, 23.54], [8.154, 5.934, 23.906], [9.52, 2.444, 22.434], [6.803, 5.904, 20.112], [5.708, 2.443, 23.96], [2.901, 9.451, 23.91], [3.954, 2.466, 20.201], [9.288, 2.494, 20.279], [7.903, 4.175, 19.812], [10.403, 9.628, 18.479], [0.08, 2.482, 18.298], [9.044, 0.681, 14.704], [4.035, 9.46, 20.291], [7.954, 0.899, 19.922], [2.856, 4.198, 21.946], [2.906, 5.95, 23.901], [2.903, 2.453, 23.908], [9.522, 5.944, 22.433], [5.343, 5.921, 16.535], [5.534, 2.338, 12.523], [3.994, 5.981, 20.35], [9.518, 9.447, 22.437], [6.854, 0.69, 23.537], [1.505, 9.296, 19.728], [5.712, 5.944, 23.956], [4.273, 5.947, 22.428], [9.284, 5.816, 20.31], [0.134, 4.195, 22.148], [9.005, 6.028, 16.331], [1.336, 4.097, 17.964], [1.61, 4.197, 23.535], [4.268, 9.447, 22.435], [5.707, 9.443, 23.963], [2.856, 0.704, 21.953], [4.927, 0.09, 14.182], [6.575, 2.103, 16.817], [3.361, 0.691, 15.924], [5.137, 9.43, 16.497], [3.746, 5.687, 13.919], [7.644, 0.899, 12.822], [7.296, 4.461, 16.014], [9.742, 7.625, 18.553], [3.915, 0.589, 12.247], [1.449, 2.467, 19.919], [1.172, 6.442, 16.438], [0.646, 8.891, 12.299], [7.6, 0.006, 16.453], [1.385, 0.868, 14.658], [9.75, 7.758, 15.061], [3.957, 2.76, 16.457], [9.937, 9.332, 16.588], [3.087, 4.959, 16.128], [5.432, 8.28, 14.363], [3.855, 7.598, 18.314]]}, "structure_after_r2SCAN": {"cell_angstrom": [10.5, 10.5, 29.0], "elements": "O O Si O O Si O O O O Si Si O Si O O Si Si Si O Si O O O Si Si O O O O Si Si O O O O Si O O O O O Si O Si Si O Si O O O O Si O O O O O O O O Si O Si Si Si O O Si O O O O O Hf O O O O O O Hf Hf Hf Hf O Hf Hf O O O O O O O Hf O Hf O O O O O O Hf O Hf Hf O O Hf O Hf O O O O O Hf Hf Hf O O Hf O O O Hf O O O Hf Hf O O Hf O O O O Hf Hf O O O O Nd O O Nd Nd O Nd O O O Nd O Nd O O Nd Nd O", "tags": "10011100110111100111001010010100011010000001010000110001011001111111010121122121211112211111222221211221122211222122111111112222111221221211222211111111111111111111", "positions_angstrom": [[10.13, 2.43, 13.493], [4.109, 6.675, 7.163], [1.584, 4.051, 7.686], [8.643, 8.098, 11.597], [10.098, 4.243, 11.615], [2.502, 3.354, 10.47], [2.352, 7.379, 5.41], [8.678, 5.124, 7.304], [3.466, 2.219, 9.844], [8.927, 3.224, 9.369], [1.629, 8.667, 6.131], [0.551, 3.316, 12.56], [10.214, 2.162, 16.131], [1.451, 9.11, 9.227], [6.324, 9.326, 12.155], [1.655, 8.47, 7.757], [7.398, 9.168, 8.219], [2.005, 8.076, 11.922], [9.837, 9.214, 11.279], [7.749, 3.076, 11.687], [3.836, 0.393, 5.988], [2.869, 3.189, 7.218], [1.771, 6.508, 12.208], [0.127, 3.354, 7.522], [2.656, 5.281, 12.763], [7.943, 5.652, 5.94], [7.91, 9.407, 5.12], [10.417, 9.095, 9.75], [6.96, 10.434, 7.299], [2.286, 8.257, 10.325], [5.672, 6.67, 7.583], [6.789, 10.482, 5.678], [5.194, 10.15, 5.438], [2.004, 0.142, 9.223], [6.262, 7.132, 10.721], [5.534, 3.272, 6.345], [10.288, 1.341, 14.753], [0.074, 8.82, 5.643], [6.182, 8.06, 8.279], [6.534, 6.389, 6.252], [7.602, 4.289, 5.067], [2.514, 9.981, 5.736], [3.943, 3.288, 5.989], [3.186, 8.741, 12.774], [9.007, 8.393, 5.845], [7.125, 8.472, 11.058], [3.984, 0.674, 7.594], [2.973, 6.073, 6.157], [8.116, 2.613, 6.97], [3.692, 1.853, 5.234], [4.506, -0.098, 10.103], [1.765, 4.188, 9.306], [9.042, 3.619, 7.818], [3.614, 4.779, 5.335], [7.008, 1.477, 5.034], [5.713, 4.577, 11.086], [8.846, 6.849, 5.292], [3.189, 4.426, 11.476], [1.527, 2.497, 11.511], [8.65, 8.45, 7.444], [5.913, 5.393, 8.551], [3.547, 0.708, 9.137], [9.299, 0.162, 11.617], [8.747, 3.982, 10.771], [6.451, 5.629, 10.125], [6.233, 3.587, 12.273], [1.547, 4.25, 13.479], [8.047, 5.373, 10.337], [7.038, 2.917, 5.804], [7.532, 9.449, 9.786], [1.665, 5.462, 6.908], [6.517, 4.242, 13.689], [0.183, 5.646, 23.758], [3.707, 4.139, 18.2], [2.278, 3.94, 19.588], [7.823, 7.387, 21.749], [5.102, 0.392, 21.944], [8.918, 3.801, 18.003], [7.867, 2.135, 23.703], [1.05, 0.419, 17.945], [0.177, 2.146, 23.763], [4.826, 8.997, 18.24], [2.377, 7.329, 19.701], [10.242, 5.502, 17.63], [5.103, 5.76, 18.466], [0.176, 9.148, 23.764], [6.575, 3.886, 23.33], [7.925, 7.177, 19.66], [8.786, 9.172, 20.024], [8.917, 0.528, 18.086], [6.286, 7.544, 18.45], [6.219, 4.041, 18.1], [7.823, 3.884, 21.745], [7.867, 9.132, 23.709], [5.102, 3.892, 21.94], [1.325, 7.397, 23.335], [-0.148, 0.394, 21.947], [2.398, 0.48, 19.562], [2.573, 7.403, 21.748], [1.207, 5.78, 19.356], [6.463, 10.102, 18.508], [7.823, 0.383, 21.751], [5.102, 7.395, 21.942], [6.426, 2.126, 19.623], [4.936, 2.354, 17.995], [-0.15, 7.396, 21.948], [3.987, 2.142, 22.23], [6.573, 7.387, 23.334], [3.82, 0.416, 18.062], [7.352, 8.384, 14.777], [1.323, 0.396, 23.338], [7.872, 5.631, 23.704], [9.238, 2.141, 22.232], [6.557, 5.61, 19.938], [5.426, 2.14, 23.758], [2.618, 9.148, 23.708], [3.692, 2.171, 19.982], [9.016, 2.18, 20.082], [7.644, 3.87, 19.619], [10.13, 9.344, 18.274], [-0.174, 2.201, 18.145], [8.813, 0.604, 14.589], [3.781, 9.17, 20.079], [7.677, 0.591, 19.705], [2.574, 3.894, 21.744], [2.623, 5.647, 23.699], [2.621, 2.15, 23.706], [9.24, 5.64, 22.232], [5.128, 5.613, 16.389], [5.486, 2.165, 12.313], [3.73, 5.687, 20.162], [9.236, 9.143, 22.235], [6.572, 0.387, 23.335], [1.243, 8.986, 19.509], [5.43, 5.64, 23.754], [3.99, 5.643, 22.226], [9.023, 5.516, 20.116], [-0.148, 3.891, 21.946], [8.763, 5.72, 16.12], [1.081, 3.827, 17.811], [1.328, 3.894, 23.333], [3.986, 9.144, 22.233], [5.425, 9.14, 23.761], [2.573, 0.401, 21.751], [4.849, 0.027, 14.104], [6.335, 1.848, 16.62], [3.184, 0.452, 15.744], [4.812, 9.12, 16.276], [3.676, 5.749, 13.884], [7.513, 0.792, 12.722], [7.028, 4.199, 15.921], [9.484, 7.328, 18.342], [3.866, 0.481, 12.161], [1.192, 2.175, 19.756], [0.948, 6.169, 16.25], [0.553, 8.753, 12.29], [7.371, -0.244, 16.259], [1.201, 0.586, 14.548], [9.435, 7.483, 14.904], [3.706, 2.543, 16.236], [9.661, 9.089, 16.386], [2.918, 4.762, 15.995], [5.165, 8.148, 14.195], [3.594, 7.292, 18.112]]}, "notes_on_the_results": {"known_limit": "Where our DFT code holds a lanthanide's 4f shell in the core, it uses pslibrary's PAW files with an added f projector. That projector was set by agreement with VASP, so a repeat in VASP isn't wholly independent. "}, "run_times": ["melt and quench of 2 cells with the learned potential PET-MAD, 64 runs (164 atoms): 2,869 to 5,592 s each on 4 vCPUs (AMD EPYC, Intel Xeon).", "r²SCAN relaxation in our DFT code, 127 runs (164 atoms): 146 to 1,504 s each on 16 vCPUs (AMD EPYC, Intel Xeon).", "HSE06 single point in our DFT code, 4 runs (164 atoms): 504 to 680 s each on 16 vCPUs (AMD EPYC, Intel Xeon)."]}